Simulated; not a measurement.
{"formula": "Ca2CoRhO6", "space_group": "P-1", "property": "magnetic moments under pressure", "method": {"name": "r²SCAN+U (U = 2.3 eV on Co), from cells of slightly less and more volume with the shape and atoms relaxed, at 0 K", "program": "dft", "known_error": "In our tests of r²SCAN on three strongly magnetic metals, the net moment's fall with pressure was within 12% of the measured one in two of them, but three times too small in YFe₂, and in 29 crystals whose d ln m/d ln V was 1 or more, another meta-GGA found no magnetic order in half, and typically differed by a factor of two in the rest."}, "notes": ["The remaining notes are on the crystal's structure and ground state.", "r²SCAN+U can choose the wrong magnetic order, or give one to a crystal that really has none."], "caution": "The crystal's structure or ground state is in some doubt; see the notes after the results.", "structure": {"cell": {"a": 5.363, "b": 5.408, "c": 5.385, "alpha": 119.54, "beta": 118.94, "gamma": 90.78}, "sites": [["Ca", "2i", 0.2643, 0.7653, 0.5172], ["Co", "1a", 0, 0, 0], ["Rh", "1e", 0.5, 0.5, 0], ["O", "2i", 0.1627, 0.6519, 0.9076], ["O", "2i", 0.3001, 0.1985, 0.0072], ["O", "2i", 0.3033, 0.2001, 0.5091]], "relaxed_in": "r²SCAN+U (U = 2.3 eV on Co)", "starting_structure": "a calculated one from the Alexandria database"}, "values": {"log_moment_slope_with_log_volume": 0.15, "hydrostatic_bulk_modulus_GPa": 166}, "ground_state": {"method": "r²SCAN+U", "program": "dft", "energy_above_hull_meV_per_atom": 73, "magnetic_order": "antiferromagnetic", "kind_of_order_is_decided_in_this_method": false}, "notes_on_the_results": {"notes": ["With 2% less and more volume (steps of 0.02 in ln V), and the shape and atoms relaxed, in the same magnetic order, the pressure changes by +3.48 and −3.16 GPa, which is a bulk modulus of 166 GPa. Each 1% of volume changes a by 0.31%, b by 0.32% and c by 0.39%, and the angles too.", "The integral of the spin density's size, which is 0.58 μB per atom, changes by −0.31% when squeezed and by +0.29% when stretched, so d ln m/d ln V is 0.15.", "The remaining notes are on the crystal's structure and ground state.", "The magnetic order is undecided, since the lowest states are too close to rank with confidence.", "In its magnetic order, a distortion shifts atoms by up to 0.02 Å, which is averaged out in the structure that is given.", "The crystal comes out as a metal with its U, which suits insulators: a U favours moments, and an order of charges or orbitals that would open a gap can be missed.", "The ground state leaves out spin–orbit coupling, which is strong on Rh, and can change or remove the moments, and with them the order and any gap."]}, "run_times": {"this_property": ["r²SCAN+U relaxation in a fixed cell, 11 runs (40 atoms, 196 k-points, spin-polarised): from 2.2 min to 9.7 min (both of those: 4 steps) on 16 vCPUs, summing to 65 min."]}}